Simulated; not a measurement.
{"formula": "Na2In2GeS6", "space_group": "Cc", "property": "relaxed structure and ground state", "method": {"name": "PBEsol", "program": "VASP 6.6.1", "in_general": "The crystal is relaxed with density functional theory in VASP, a plane-wave PAW code, using PBEsol, a GGA functional, with spin. DFT starts from a learned potential's guess (PET-MAD or PET-OMat) where that lies near the starting structure, and from the starting structure too where the guess goes far. A few collinear magnetic orders are tried wherever a moment survives, and the relaxation keeps the starting symmetry unless such an order lowers it. All this is at 0 K, for perfectly ordered crystals, without zero-point energy, spin–orbit coupling, a Hubbard U or long-range dispersion forces. VASP gives the energies, forces and stresses, and our own optimiser moves the atoms and the cell, with the stress corrected for the finite cutoff."}, "values": {"volume_Å3_per_atom": 25.27, "density_g_per_cm3": 3.23, "formation_energy_eV_per_atom": -0.753, "band_gap_eV": 2.27, "least_direct_gap_eV": 2.27, "magnetic_order": "none"}, "structure": {"cell": {"a": 12.059, "b": 7.917, "c": 12.3, "beta": 108.75}, "sites": [["Na", "4a", 0, 0.0728, 0], ["Na", "4a", 0.2203, 0.2943, 0.6757], ["In", "4a", 0.0421, 0.4175, 0.3153], ["In", "4a", 0.3581, 0.0593, 0.0107], ["Ge", "4a", 0.2958, 0.2207, 0.2555], ["S", "4a", 0.0213, 0.2772, 0.4847], ["S", "4a", 0.2169, -0.0018, 0.8153], ["S", "4a", 0.2196, 0.2445, 0.0671], ["S", "4a", 0.2546, 0.4523, 0.3394], ["S", "4a", 0.4197, 0.1962, 0.6291], ["S", "4a", 0.4898, 0.2236, 0.3052]], "relaxed_in": "PBEsol", "starting_structure": "a measured one from the Crystallography Open Database", "before_relaxation": {"space_group": "Cc", "cell": {"a": 12.165, "b": 7.821, "c": 12.236, "beta": 108.66}, "sites": [["Na", "4a", 0, 0.0716, 0], ["Na", "4a", 0.2191, 0.316, 0.6571], ["In", "4a", 0.0347, 0.4207, 0.3075], ["In", "4a", 0.3517, 0.0651, 0.0025], ["Ge", "4a", 0.2895, 0.2224, 0.2519], ["S", "4a", 0.0154, 0.2778, 0.4767], ["S", "4a", 0.2127, 0.0024, 0.807], ["S", "4a", 0.2176, 0.2513, 0.0634], ["S", "4a", 0.2451, 0.4546, 0.3344], ["S", "4a", 0.4148, 0.1922, 0.6213], ["S", "4a", 0.4804, 0.2276, 0.3013]]}}, "measured": ["Measured at an unlisted temperature: a = 12.165 Å, b = 7.821 Å, c = 12.236 Å and β = 108.66° (Yohannan and Vidyasagar, Journal of Solid State Chemistry, 2016; COD 1561503). The relaxed volume is 0.8% larger. In the measured cell, the relaxed fractional coordinates put every atom within 0.24 Å of its measured place."], "notes_on_the_results": {"notes": ["Relaxed Na₂In₂GeS₆: space group Cc, 22 atoms in the primitive cell, 25.27 Å³ per atom, 3.23 g/cm³", "Neighbours: Na1 has 5 S at 2.79 to 2.99 Å [distorted NaS₅ trigonal bipyramid]. Na2 has 4 S at 2.76 to 2.91 Å [NaS₄, with angles of 94 to 122°]. In1 and In2 have 4 S at 2.44 to 2.51 Å [InS₄ tetrahedron, angles 94 to 116°]. Ge has 4 S (2 at 2.21, 1 at 2.22 and 1 at 2.24 Å) [GeS₄ tetrahedron, angles 104 to 116°]. S1 and S5 have 2 In at 2.44 to 2.46 Å (100 to 103° apart) and 2 Na at 2.76 to 2.80 Å. S2, S3 and S6 have 1 Ge at 2.21 to 2.22 Å, 1 In at 2.48 to 2.51 Å (Ge–S–In 99 to 104°) and 1 Na at 2.85 to 2.91 Å. S4 has 1 Ge at 2.24 Å, 1 In at 2.50 Å and 2 Na at 2.78 and 2.99 Å. The shortest In–Ge distance is 3.57 Å, Na–Ge 3.61 Å, In–In 3.76 Å and Na–In 3.89 Å.", "DFT ends in this structure both from the starting structure and from a learned potential's guess.", "Formation energy: −0.753 eV per atom, from bcc Na (space group Im-3m), tetragonal In (space group I4/mmm), Ge (space group Fd-3m) and orthorhombic S₈ (space group Fddd).", "Magnetism: no moments survive from a start with parallel spins.", "Band gap (PBEsol): 2.27 eV, direct, at Γ."]}, "run_times": {"this_calculation": ["The learned potential PET-MAD, first guess at the structure, which DFT may not use (22 atoms): 15 s on 4 vCPUs (AMD EPYC).", "VASP, PBEsol single point, 3 runs (22 atoms): from 77 s (15 k-points, spin-polarised, light settings) to 1.7 min (48 k-points) on 32 vCPUs, summing to 4.3 min.", "The learned potential PET-OMat, finite-difference Hessian to precondition DFT's relaxation, 2 runs (22 atoms): 9 to 10 s each on 4 vCPUs (AMD EPYC).", "VASP, PBEsol relaxation, 2 runs (22 atoms): 2.4 min (15 k-points, 3 steps) and 2.6 min (9 k-points, 4 steps) on 32 vCPUs (Intel Xeon).", "VASP, PBEsol single point with band energies (22 atoms, 24 k-points, bands at 76 k-points): 6.4 min on 32 vCPUs (Intel Xeon).", "Together these used 8.4 vCPU-hours."]}}